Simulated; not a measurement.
{"material": "A monolayer of In₂SSe₂ (Se–In–S–In–Se from the bottom), of α-In₂Se₃'s type", "series": ["Monolayers of α-In₂Se₃'s type, with Se–X–S–X–Se from the bottom: the element X changes", "Monolayers of α-In₂Se₃'s type, with Se–In–X–In–Se from the bottom: the element X changes", "Monolayers of α-In₂Se₃'s type, with X–In–S–In–Se from the bottom: the element X changes", "Monolayers of α-In₂Se₃'s type, with Se–X–S–In–Se from the bottom: the element X changes"], "method": "Plane-wave PAW DFT in VASP, with static nuclei and a dipole correction, for a free-standing layer. It's relaxed in r²SCAN+rVV10 at 500 eV and 9×9 k-points, and everything is relaxed again in each of r²SCAN, PBEsol and LDA. In LDA, in which some of its forms have small gaps, the energies of its path and forms are instead from single points on those structures, with 18×18 k-points. The polar form's lattice is relaxed. HSE06 gives single points on the r²SCAN+rVV10 structures, at 350 eV and 6×6 k-points. Levels are generalised Kohn–Sham ones, on the mesh and the lines of symmetry, or for HSE06 on its mesh and at the main method's edges and valleys. Spin–orbit coupling is left out unless it's named, and starts with spin were tried in r²SCAN+rVV10. The layer's type of structure is assumed, and it may never have been made in that form. The polar form is tested by shaking it and relaxing it again without symmetry, in one cell. A reversal is the same in every cell, on the polar form's lattice. Its path is a climbing-image elastic band without symmetry, by way of the lowest of several forms that lie midway between the polarities. Any other of those that lies under that band's top gets a band too, and the lowest top, to within 1%, is the barrier. It's tested for a lower way beside it, by its curvatures or, if it's a midway form, by a shake. HSE06's barrier is only the highest of its energies at the summits and wells of r²SCAN+rVV10's path, and not its own saddle's. Real layers switch by nuclei and moving walls, so the barrier gives no coercive field or Curie temperature. The FFT grids are set by hand, so that compared runs share them, and VASP warns wherever one is under its accurate size.", "definitions": "The cell is hexagonal, with 5 atoms. In the polar form the planes are stacked as AbBcA from the bottom, so that the lower metal is fourfold and the upper one sixfold, and reversal swaps those. The polar shift is the middle anion's height over the metals' mean. A metal counts as sixfold if its second distance to that anion is under 1.38 times its first, unless both metals' are over 1.3 times and they have slid over 0.3 of the lattice constant from the stacking AbCaB. The potential's step is the electrostatic potential in the vacuum above less that below, and so is positive where the dipole points up. An electron's vacuum level is that much higher below than above. The polarisation is the dipole per area, which is ε₀ times the step. The barrier is the top of the path over the polar form, with that form's lattice held.", "known_errors": ["Against measurements, r²SCAN+rVV10's mean absolute error, as a share of their mean, is 0.4% for lattice constants (16 values; 8% in changes between like cases, with 15 of 16 the right way; mark met); 21% for polar displacements in the types of NbOI₂ and CuInP₂S₆ (8 values, mostly too low; 33% in changes between like cases, with 5 of 5 the right way; mark missed); 5% for the metals' pairing in NbOI₂'s type (3 values, mostly too high; 16% in changes between like cases, with 3 of 3 the right way; mark met); and it's right on whether one cell is polar, antipolar or centred for 17 of 17 compounds (mark met). The marks are our own, and were set beforehand. Nearly all those measurements are of bulk crystals, and some at room temperature. They don't include the lattices of SnS, SnSe, GeS or GeSe, on which the methods differ far more.", "Polarisations and barriers weren't checked against measurements. In an early sample of these monolayers, r²SCAN+rVV10's barriers differ from the RPA's by 4.6% (4 cases, mostly above, and 8% at worst). A barrier depends steeply on the lattice. Repeats with other shakes and four times the search found no lower form, and moved the relaxed barriers by up to 0.2 meV a cell in SnS, GeSe and In₂Se₃, and 2.5 meV (0.9%) in CuInP₂S₆.", "In an early sample, Quantum ESPRESSO differs from VASP by 0.1% (2 cases, mostly below, and 0.8% at worst) in the polarisation, and 3.0% (2 cases, and 47% at worst) in the barrier. Each such percentage is the sum of the differences' sizes over the sum of the values'. A later case can differ by more than the sample's worst.", "Band edges and gaps weren't checked against measurements. These methods' gaps, HSE06's included, are usually under a free layer's quasiparticle gap."], "verdict": {"r²SCAN+rVV10": "The polar form is a local minimum.", "r²SCAN": "The polar form is a local minimum.", "PBEsol": "The polar form is a local minimum.", "LDA": "The polar form is a local minimum.", "methods_agree_on_whether_it_has_a_stable_polar_form": "yes"}, "form_relaxed_from_a_polar_start": {"r²SCAN+rVV10": {"lattice_A": [3.99], "thickness_A": 6.56, "polar_shift_A": 0.399}, "r²SCAN": {"lattice_A": [4.011], "thickness_A": 6.55, "polar_shift_A": 0.399}, "PBEsol": {"lattice_A": [3.983], "thickness_A": 6.55, "polar_shift_A": 0.415}, "LDA": {"lattice_A": [3.944], "thickness_A": 6.51, "polar_shift_A": 0.415}, "r²SCAN+rVV10_bonds_A": ["In: 1 S at 2.39, 3 Se at 2.63", "In: 3 Se at 2.66, 3 S at 2.80"], "polarisation_pC_per_m": {"r²SCAN+rVV10": -13.33, "r²SCAN": -13.1, "PBEsol": -12.2, "LDA": -12.53, "HSE06": -13.69}, "potential's_step_V": {"r²SCAN+rVV10": -1.506, "r²SCAN": -1.479, "PBEsol": -1.378, "LDA": -1.415, "HSE06": -1.547}, "gap_eV": {"r²SCAN+rVV10": 1.282, "r²SCAN": 1.304, "PBEsol": 0.878, "PBEsol with spin–orbit coupling": 0.75, "LDA": 0.821, "HSE06": 1.643}, "valence_and_conduction_edges_against_the_vacuum_above_eV": {"r²SCAN+rVV10": [-6.748, -5.466], "r²SCAN": [-6.775, -5.471], "PBEsol": [-6.398, -5.52], "PBEsol with spin–orbit coupling": [-6.258, -5.508], "LDA": [-6.54, -5.719], "HSE06": [-7.0, -5.358]}, "their_places": {"r²SCAN+rVV10": ["Γ", "Γ"], "PBEsol with spin–orbit coupling": ["Γ", "Γ"], "HSE06": ["Γ", "Γ"]}}, "other_forms'_energies_on_that_lattice_meV_per_cell": {"with sixfold metals and the middle anion centred (AbCaB)": {"r²SCAN+rVV10": 167.1, "r²SCAN": 234.17, "PBEsol": 164.58, "LDA": 133.27, "HSE06": 289.21}, "with sixfold metals and the middle anion off-centre": {"r²SCAN+rVV10": 51.67, "r²SCAN": 96.8, "PBEsol": 55.13, "LDA": 37.03}, "polar, but stacked as AbBaC": {"r²SCAN+rVV10": 8.13, "r²SCAN": 7.4, "PBEsol": 10.05, "LDA": 11.74}}, "other_forms'_energies_on_their_own_lattices_meV_per_cell": {"with sixfold metals and the middle anion centred (AbCaB)": {"r²SCAN+rVV10": 118.18, "r²SCAN": 182.1, "PBEsol": 113.46, "LDA": 85.24}, "with sixfold metals and the middle anion off-centre": {"r²SCAN+rVV10": 27.7, "r²SCAN": 71.66, "PBEsol": 22.67, "LDA": 3.22}, "polar, but stacked as AbBaC": {"r²SCAN+rVV10": 8.05, "r²SCAN": 7.32, "PBEsol": 9.95, "LDA": 11.61}}, "reversal_with_the_lattice_held": {"barrier_meV_per_cell": {"r²SCAN+rVV10": 57.05, "r²SCAN": 96.8, "PBEsol": 60.3, "LDA": 54.27, "HSE06": 119.51}, "methods_agree_that_the_top_is_above_the_polar_form": "yes", "route": {"r²SCAN+rVV10": "By the form with sixfold metals and the middle anion off-centre, which is its top to within 0.5 meV.", "r²SCAN": "By the form with sixfold metals and the middle anion off-centre, which is its top to within 0.5 meV.", "PBEsol": "By the form with sixfold metals and the middle anion off-centre, with a top on each side of that.", "LDA": "By the form with sixfold metals and the middle anion off-centre, with a top on each side of that."}, "r²SCAN+rVV10_path": {"note": "The second half is the first one's image.", "distance_over_all_atoms_A": [0.0, 0.3, 0.6, 0.9, 1.21, 1.52, 1.86, 2.19, 2.45], "energy_meV_per_cell": [0.0, 4.9, 16.9, 32.2, 44.8, 52.8, 54.0, 55.7, 57.1], "polar_shift_A": [0.4, 0.39, 0.37, 0.34, 0.28, 0.22, 0.15, 0.07, 0.0], "potential's_step_V": [-1.51, -1.49, -1.43, -1.33, -1.16, -0.95, -0.7, -0.39, 0.0], "bonds_at_the_top_A": ["In: 1 S at 2.57, 1 Se at 2.62, 1 Se at 2.63, 1 Se at 2.69, 1 S at 3.02, 1 S at 3.33"], "largest_force_left_at_the_top_eV_per_A": 0.002}}, "other_forms_in_larger_cells": {"search": "The learned potential PET-MAD relaxed 96 shaken starts in cells of 1×1, 2×1, 1×2, 3×1 and 2×2, on the polar form's lattice. r²SCAN+rVV10 then roughly relaxed its lowest other forms, which can lead back to one that is listed above.", "r²SCAN+rVV10": [{"cell": "1×1", "energy_over_the_polar_form_meV_per_cell": 0.0, "space_group_within_0.1_A": "P3m1", "size_of_its_step_V": 1.51, "thickness_A": 6.56}, {"cell": "1×2", "energy_over_the_polar_form_meV_per_cell": 0.0, "space_group_within_0.1_A": "P3m1", "size_of_its_step_V": 1.5, "thickness_A": 6.56}]}, "r²SCAN+rVV10_structure_relaxed_from_a_polar_start": {"cell_A": [[3.4551, -1.9948, 0.0], [3.4551, 1.9948, 0.0], [0.0, 0.0, 21.0]], "fractional_positions": {"Se": "0.0000 0.0000 0.3437; 0.0000 0.0000 0.6563", "In": "0.3333 0.3333 0.4037; 0.6667 0.6667 0.5933", "S": "0.3333 0.3333 0.5175"}}, "run_times": ["r²SCAN+rVV10 relaxation in VASP, 6 runs (5 atoms): 108 to 438 s each on 8 vCPUs (AMD EPYC, Intel Xeon).", "r²SCAN+rVV10 single point and bands in VASP (5 atoms): 111 s on 16 vCPUs (AMD EPYC).", "r²SCAN+rVV10 relaxation in VASP, 10 runs (5 to 10 atoms): 355 to 1,034 s each on 16 vCPUs (AMD EPYC, Intel Xeon).", "r²SCAN+rVV10 elastic band in VASP (5 atoms): 1,653 s on 32 vCPUs (Intel Xeon).", "r²SCAN relaxation in VASP, 5 runs (5 atoms): 100 to 387 s each on 8 vCPUs (AMD EPYC, Intel Xeon).", "r²SCAN single point and bands in VASP (5 atoms): 140 s on 16 vCPUs (AMD EPYC).", "r²SCAN relaxation in VASP, 8 runs (5 atoms): 483 to 1,240 s each on 16 vCPUs (AMD EPYC, Intel Xeon).", "r²SCAN elastic band in VASP, 2 runs (5 atoms): 279 to 1,874 s each on 32 vCPUs (AMD EPYC).", "PBEsol relaxation in VASP, 14 runs (5 atoms): 31 to 483 s each on 8 vCPUs (AMD EPYC, Intel Xeon).", "PBEsol single point and bands in VASP (5 atoms): 95 s on 8 vCPUs (Intel Xeon).", "PBEsol single point and bands with spin–orbit coupling in VASP (5 atoms): 224 s on 16 vCPUs (AMD EPYC).", "PBEsol elastic band in VASP (5 atoms): 724 s on 32 vCPUs (Intel Xeon).", "LDA relaxation in VASP, 14 runs (5 atoms): 46 to 554 s each on 8 vCPUs (AMD EPYC, Intel Xeon).", "LDA single point and bands in VASP (5 atoms): 78 s on 8 vCPUs (AMD EPYC).", "LDA elastic band in VASP (5 atoms): 929 s on 32 vCPUs (AMD EPYC).", "LDA single points in VASP, 5 runs (5 atoms): 39 to 44 s each on 8 vCPUs (Intel Xeon).", "LDA single points in VASP, 14 runs (5 atoms): 59 to 149 s each on 16 vCPUs (AMD EPYC, Intel Xeon).", "HSE06 single point in VASP, 3 runs (5 atoms): 145 to 287 s each on 32 vCPUs (AMD EPYC, Intel Xeon).", "r²SCAN+rVV10 single points with spin in VASP (5 atoms): 316 s on 16 vCPUs (AMD EPYC).", "r²SCAN+rVV10 single points with spin in VASP (5 atoms): 269 s on 8 vCPUs (Intel Xeon).", "a search for other forms with the learned potential PET-MAD (20 atoms): 118 s on 16 vCPUs (Intel Xeon).", "r²SCAN+rVV10 single points in VASP (5 atoms): 79 s on 8 vCPUs (AMD EPYC).", "r²SCAN+rVV10 single points in VASP (10 atoms): 115 s on 16 vCPUs (Intel Xeon)."]}